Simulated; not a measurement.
{"material": "A free film of tetragonal (P4₂/nmc) ZrO2 with (112) faces, 16 layers of cations thick, at its crystal's own lattice, bare", "series": ["A free film of tetragonal (P4₂/nmc) ZrO2 with (112) faces, at its crystal's own lattice, bare. What changes is the thickness.", "A free film of a compound in the phase tetragonal (P4₂/nmc) with (112) faces, 16 layers of cations thick, at its crystal's own lattice, bare. What changes is the compound.", "A free film of ZrO2 with faces that come from the fluorite cube's {110}, 16 layers of cations thick, at its crystal's own lattice, bare. What changes is the phase and its face."], "method": "Plane-wave PAW DFT in VASP 6.6.1, with static nuclei and a 600 eV cutoff, on a neutral periodic film of Zr32O64 with 14 Å of vacuum and a dipole correction. It was cut from the crystal's r²SCAN+rVV10 structure (indexed on a cell of 3.595, 3.595 and 5.204 Å at 90.0°, 90.0° and 90.0°), with a face of 5.084 × 7.275 Å at 90.0°. Energies are on a 2×1 k-mesh that is shifted off Γ. Levels are on a 2×2 one with Γ, which can miss a band's edge, and so are HSE06's energies, as differences from r²SCAN+rVV10's. One-shot HSE06 is HSE06's energy and levels on r²SCAN+rVV10's orbitals, without self-consistency. There is no vibrational energy, substrate or electrode. The learned potential PET-MAD, with an electrostatic term of ours, relaxed 231 arrangements of a face on 1 cut between the layers of cations, with the inside held, and then 20 whole films. It also relaxed 21 starts made from the forms that like films take at another thickness or strain, in a smaller cell or in a like compound. With steps from PET-MAD, r²SCAN+rVV10 relaxed 2 structures, and this is the lowest that keeps the phase. The others ended -0.86 eV from it. No larger cell was searched, and no other phase unless this film or a like one fell into it. Every atom was free, with no symmetry. The other functionals' values are single points on that structure and on its crystal's. By our own marks, a film keeps its phase if at most a twentieth of its middle layers' bonds break, as few are new, and as vectors they lie within 0.3 Å of the crystal's on average, and keep 40% of the differences between their lengths. A bond that moves by over 1.2 Å counts as broken.", "known_errors": ["r²SCAN+rVV10's bare surface energies, as means over Wulff shapes, against 17 measured on oxides, nearly all by calorimetry on powders: 28% off on average (our mark is 25%), and 7 are too large in size; the changes between them are 79% off (mark 50%), and 37 of 49 go the right way. This missed our marks. The measurements disagree too: monoclinic ZrO2 has 3.45 J/m² by its heat of solution (Radha et al., 2009), and 1.93 by that of adsorbing water (Drazin and Castro, 2015).", "r²SCAN+rVV10's shifts of the outer atoms, against 18 from diffraction on TiO2, Al2O3, MgO and ZnO: 64% off on average (our mark is 40%), and 12 are too large in size; 16 of 18 have the right sign. This missed our marks.", "The crystals' ionisation energies in HSE06, one-shot or self-consistent, against 9 from photoemission on oxides and GaN: 7% off on average (our mark is 10%), and 3 are too large in size; the changes between them are 71% off (mark 50%), and 24 of 27 go the right way. This missed our marks.", "A search with twice the effort, from another seed, found a lower form, by over 0.02 J/m², in 0 of 40 bare films that keep their phase. The largest gain was 0.00 J/m², or 0% of their mean surface energy.", "The records give the forms so found, but a film with no such start may have missed as much.", "In PBEsol, Quantum ESPRESSO's energies for each area differ from VASP's by 1.1% on average, in 82 of our bare films.", "On average over the 319 of our bare ZrO2 films that had both, one-shot HSE06 differs from self-consistent HSE06 by 0.2% in the energy for each area, +0.05 eV (+0.6%) in the ionisation energy and +0.12 eV (+2.4%) in the gap."], "doubts": ["Some of these results are doubtful; see the notes after them."], "thickness_at_the_crystal's_density_nm": 2.91, "r²SCAN+rVV10_phase": "Of the 128 bonds that its middle has as cut, it has broken 0, and it has made 0 new. As vectors they lie 0.01 Å from the crystal's, and have 101% of the differences between their lengths. The coordination there is 6.6. So it keeps its phase. It is only metastable, as another film that was found lies 0.86 eV a cell (27 meV per cation) lower in r²SCAN+rVV10, at the same lattice. Of the 128 bonds that that one's middle has as cut, it has broken 16, and it has made 0 new. As vectors they lie 0.54 Å from the crystal's, and have 117% of the differences between their lengths. The coordination there is 6.8. So it has left its phase, as it was cut. Of the compound's crystals that we calculated, each turned and strained to fit, the nearest to its middle is polar orthorhombic (Pca2₁), with the atoms a root-mean-square 0.01 Å off, and the next is non-polar orthorhombic (Pbcn), at 0.37 Å.", "energies": {"about": "The film's energy over that of its crystal, for the area of its two faces, so it's their mean.", "surface_energy_J_per_m2": {"r²SCAN+rVV10": 1.907, "r²SCAN": 1.653, "PBEsol": 1.564, "LDA": 1.836, "one-shot HSE06": 1.534, "spread_as_percent_of_the_main_value": 20}, "the_compound's_usual_phase": "monoclinic (P2₁/c)", "the_film's_energy_over_that_phase's_crystal_meV_per_cation": {"r²SCAN+rVV10": 336.0, "r²SCAN": 318.3, "PBEsol": 304.2, "LDA": 319.6, "one-shot HSE06": 318.0}, "its_own_crystal's_part_of_that_meV_per_cation": {"r²SCAN+rVV10": 60.9, "r²SCAN": 79.8, "PBEsol": 78.7, "LDA": 54.7, "one-shot HSE06": 96.6}}, "r²SCAN+rVV10_stress": {"about": "The film's stress beyond its crystal's, as the mean of its two faces. It's positive where a face would shrink, and x is along the cell's first axis.", "surface_stress_N_per_m": {"xx": -2.13, "yy": 5.57, "xy": -0.04}}, "levels_eV": {"the_top's_vacuum_over_the_bottom's": {"r²SCAN+rVV10": 0.01, "r²SCAN": 0.01, "PBEsol": 0.0, "LDA": 0.0}, "about_the_edges": "Against the vacuum beside each face. The film's own edges are its last filled and first empty levels, wherever in the film they lie. The crystal's edges are those of the bulk, placed by the mean potential at the middle layers' cations, so they leave out surface states and confinement.", "the_film's_own_edges": {"r²SCAN+rVV10": {"top": {"ionisation_energy": 6.33, "electron_affinity": 2.42}, "bottom": {"ionisation_energy": 6.32, "electron_affinity": 2.42}, "gap": 3.91}, "one-shot HSE06": {"top": {"ionisation_energy": 7.08, "electron_affinity": 1.93}, "bottom": {"ionisation_energy": 7.07, "electron_affinity": 1.92}, "gap": 5.15}}, "the_crystal's_edges": {"r²SCAN+rVV10": {"top": {"ionisation_energy": 7.05, "electron_affinity": 2.47}, "bottom": {"ionisation_energy": 7.05, "electron_affinity": 2.47}, "gap": 4.58}, "one-shot HSE06": {"top": {"ionisation_energy": 7.78, "electron_affinity": 1.98}, "bottom": {"ionisation_energy": 7.77, "electron_affinity": 1.97}, "gap": 5.8}}}, "r²SCAN+rVV10_structure": {"about": "Coordinations are Hoppe's effective ones, with their weighted bond lengths. An anion's charge is Bader's, with its hydrogens'. A face's anions are those down to 1.2 Å under its outer layer of cations.", "space_group_within_0.05_A": "P2_1", "its_cut_leaves_two_like_faces": true, "the_crystal": {"coordination": 6.7, "bond_A": 2.156, "bader_charge_e": 2.69, "anions": ["8 O on 4 cations at 2.23 Å, -1.34 e"]}, "layers_of_cations_from_the_top": {"coordination": [5.2, 6.0, 6.8, 6.3, 6.8, 6.6, 6.7, 6.6, 6.6, 6.7, 6.6, 6.8, 6.3, 6.8, 6.0, 5.2], "bond_A": [2.09, 2.116, 2.167, 2.141, 2.163, 2.153, 2.158, 2.156, 2.155, 2.158, 2.153, 2.163, 2.141, 2.166, 2.116, 2.09], "bader_charge_e": [2.6, 2.66, 2.69, 2.68, 2.69, 2.69, 2.69, 2.69, 2.69, 2.69, 2.69, 2.69, 2.68, 2.69, 2.66, 2.6]}, "spacings_between_them_A": [1.525, 1.995, 1.79, 1.825, 1.819, 1.818, 1.823, 1.819, 1.823, 1.819, 1.82, 1.825, 1.789, 1.996, 1.524], "their_changes_from_the_crystal's_percent": [-16.1, 9.7, -1.6, 0.4, 0.1, 0.0, 0.3, 0.0, 0.3, 0.0, 0.1, 0.4, -1.6, 9.8, -16.2], "each_face's_anions_and_any_foreign_ones_inside": {"top": ["2 O on 2 cations at 2.04 Å, -1.26 e", "2 O on 3 cations at 2.13 Å, -1.32 e"], "bottom": ["2 O on 2 cations at 2.04 Å, -1.26 e", "2 O on 3 cations at 2.13 Å, -1.32 e"]}, "cell_A": [[5.084, 0.0, 0.0], [0.0, 7.275, 0.0], [0.0, 0.0, 42.5]], "fractional_positions": {"O": "0.1217 0.6360 0.8357; 0.6528 0.2058 0.8283; 0.1373 0.1124 0.8192; 0.6740 0.6224 0.8157; 0.2140 0.4120 0.7830; 0.6819 0.9150 0.7816; 0.1809 0.8291 0.7784; 0.7190 0.3575 0.7737; 0.2590 0.1409 0.7426; 0.7492 0.6526 0.7394; 0.2472 0.5998 0.7306; 0.7793 0.1102 0.7275; 0.2483 0.8968 0.6968; 0.7457 0.4002 0.6965; 0.2392 0.3378 0.6896; 0.7484 0.8429 0.6885; 0.2414 0.6366 0.6546; 0.7408 0.1395 0.6542; 0.2401 0.0896 0.6453; 0.7432 0.5887 0.6452; 0.2418 0.3842 0.6114; 0.7430 0.8845 0.6113; 0.2416 0.8304 0.6030; 0.7425 0.3315 0.6028; 0.2427 0.1268 0.5687; 0.7427 0.6274 0.5686; 0.2427 0.5753 0.5598; 0.7432 0.0755 0.5598; 0.2432 0.8712 0.5258; 0.7432 0.3713 0.5258; 0.2430 0.3187 0.5171; 0.7433 0.8188 0.5171; 0.2432 0.6147 0.4829; 0.7429 0.1150 0.4829; 0.2431 0.0623 0.4742; 0.7429 0.5623 0.4742; 0.2432 0.3581 0.4402; 0.7428 0.8582 0.4402; 0.2428 0.8062 0.4314; 0.7426 0.3068 0.4313; 0.2428 0.1021 0.3972; 0.7419 0.6032 0.3970; 0.2432 0.5489 0.3887; 0.7420 0.0493 0.3886; 0.2432 0.8447 0.3548; 0.7403 0.3439 0.3547; 0.2408 0.2940 0.3458; 0.7412 0.7969 0.3454; 0.2483 0.5905 0.3115; 0.7392 0.0958 0.3104; 0.2458 0.0332 0.3035; 0.7481 0.5366 0.3032; 0.2787 0.3233 0.2724; 0.7467 0.8337 0.2694; 0.2483 0.7805 0.2606; 0.7584 0.2925 0.2574; 0.2187 0.0758 0.2263; 0.6803 0.6042 0.2216; 0.1811 0.5186 0.2182; 0.7135 0.0214 0.2170; 0.1739 0.8110 0.1842; 0.6365 0.3208 0.1808; 0.1520 0.2274 0.1716; 0.6220 0.7975 0.1643", "Zr": "0.9284 0.3943 0.8178; 0.9529 0.8533 0.8177; 0.4454 0.1448 0.7888; 0.4835 0.6322 0.7749; 0.9990 0.3642 0.7357; 0.9934 0.8813 0.7341; 0.4991 0.1212 0.6933; 0.4980 0.6200 0.6923; 0.9929 0.3629 0.6503; 0.9951 0.8640 0.6495; 0.4926 0.1083 0.6072; 0.4929 0.6065 0.6070; 0.9929 0.3511 0.5643; 0.9930 0.8514 0.5643; 0.4929 0.5950 0.5214; 0.4934 0.0950 0.5214; 0.9934 0.3386 0.4786; 0.9929 0.8386 0.4786; 0.4930 0.5820 0.4357; 0.4929 0.0824 0.4357; 0.9931 0.8269 0.3930; 0.9927 0.3253 0.3928; 0.4951 0.5696 0.3505; 0.4930 0.0704 0.3497; 0.9979 0.8136 0.3076; 0.9991 0.3123 0.3067; 0.4931 0.5521 0.2659; 0.4988 0.0694 0.2642; 0.9830 0.8010 0.2250; 0.9451 0.2886 0.2111; 0.4527 0.5803 0.1823; 0.4281 0.0392 0.1821"}}, "notes_on_the_results": {"doubts": ["Any faces with which it leaves its phase are passed over, so its faces needn't be those that it has at other thicknesses.", "No barrier towards the lower film was calculated, so this one may only rest on a shoulder on the way there."]}, "run_times": ["a crystal's r²SCAN+rVV10 relaxation in VASP, with steps from PET-MAD, 10 runs (12 to 24 atoms): 274 to 1,537 s each on 16 vCPUs (AMD EPYC, Intel Xeon).", "a search of the faces with the learned potential PET-MAD, 2 runs (96 atoms): 319 to 354 s each on 16 vCPUs (AMD EPYC, Intel Xeon).", "a film's r²SCAN+rVV10 relaxation in VASP, with steps from PET-MAD, 3 runs (96 atoms): 1,007 to 2,124 s each on 32 vCPUs (AMD EPYC, Intel Xeon).", "relaxations with the learned potential PET-MAD, 2 runs (96 atoms): 157 to 162 s each on 8 vCPUs (AMD EPYC, Intel Xeon).", "a film's single points in VASP, in r²SCAN+rVV10, r²SCAN, PBEsol and the LDA, with Bader's charges by critic2 (96 atoms): 1,916 s on 32 vCPUs (AMD EPYC).", "a film's one-shot HSE06 single point in VASP, after one in r²SCAN+rVV10 (96 atoms): 3,139 s on 32 vCPUs (Intel Xeon).", "a crystal's single points in VASP, in r²SCAN+rVV10, r²SCAN, PBEsol and the LDA, with Bader's charges by critic2 (12 atoms): 152 s on 8 vCPUs (Intel Xeon).", "a crystal's one-shot HSE06 single point in VASP, after one in r²SCAN+rVV10, 3 runs (12 atoms): 183 to 213 s each on 8 vCPUs (AMD EPYC).", "a crystal's single points in VASP, in r²SCAN+rVV10, r²SCAN, PBEsol and the LDA, with Bader's charges by critic2, 2 runs (12 atoms): 155 to 179 s each on 16 vCPUs (AMD EPYC).", "a crystal's r²SCAN+rVV10 relaxation in VASP, with steps from PET-MAD, 2 runs (12 atoms): 330 to 446 s each on 8 vCPUs (Intel Xeon)."]}